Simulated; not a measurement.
{"formula": "Pd2CuZn3Al3", "space_group": "P-62m", "property": "plasma frequency and Fermi velocity", "method": {"name": "r²SCAN", "program": "The DFT code and BoltzTraP2 26.3.1", "known_error": "In our tests on 28 metals, its plasma frequencies missed the measured ones by 13% in the median and were mostly too high, most of all in the magnets Fe and FeSn, at 1.7 and 2.6 times the measured."}, "notes": ["BoltzTraP2 interpolated the bands from 144 irreducible k-points. The sums over the Fermi surface are at 300 K, without spin–orbit coupling. The plasma frequency is Drude's, unscreened. All electrons are taken to have one mean free path λ, which isn't calculated. Correlations that make electrons heavier are left out."], "structure": {"cell": {"a": 7.196, "c": 2.841}, "sites": [["Pd", "2c", "1/3", "2/3", 0], ["Cu", "1b", 0, 0, 0.5], ["Zn", "3f", 0.2831, 0, 0], ["Al", "3g", 0.6292, 0, 0.5]], "relaxed_in": "r²SCAN", "starting_structure": "a calculated one from the Alexandria database"}, "values": {"plasma_frequency_eV": 6.0, "rms_fermi_velocity_1e5_m_per_s": 8.79, "resistivity_times_mean_free_path_1e-16_ohm_m2": 14.0, "lowest_plasma_frequency_eV": 4.89, "highest_plasma_frequency_eV": 6.49, "resistivity_times_mean_free_path_along_best_axis_1e-16_ohm_m2": 12.9, "resistivity_times_mean_free_path_along_worst_axis_1e-16_ohm_m2": 16.6}, "ground_state": {"method": "r²SCAN", "program": "dft", "energy_above_hull_meV_per_atom": 89, "magnetic_order": "none"}, "notes_on_the_results": {"notes": ["The plasma frequency is 6.49 eV in the ab plane and 4.89 along c, with a root mean square of 6.00. On their own k-mesh, these sums have 0.25 states per eV and atom at the Fermi level.", "The resistivity times λ is 12.9 × 10⁻¹⁶ Ω m² in the ab plane and 16.6 along c, with a harmonic mean of 14.0."]}, "run_times": {"this_property": ["r²SCAN single point with band energies, 2 runs (9 atoms, 504 k-points): 24 s (bands at 72 k-points) and 33 s (bands at 144 k-points) on 4 vCPUs (Intel Xeon).", "r²SCAN single point with band energies (9 atoms, 504 k-points, bands at 320 k-points): 12 s on 16 vCPUs (AMD EPYC).", "BoltzTraP2, band interpolation and Boltzmann transport, 2 runs (9 atoms, 5 bands): 10 s (72 irreducible k-points) and 11 s (144 irreducible k-points) on 4 vCPUs (AMD EPYC).", "Together these used 8.4 vCPU-minutes."]}}